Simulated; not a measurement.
{"formula": "AlP", "space_group": "F-43m", "property": "sound speeds, the Debye temperature, and rough estimates of the thermal conductivity", "method": {"name": "Christoffel's equation for sound, starting from the crystal as relaxed in r²SCAN+D4", "program": "dft", "run_in": "r²SCAN+D4", "by_quantity": ["Debye temperature, longitudinal speed of sound, transverse speed of sound: r²SCAN+D4, from the elastic constants"], "in_general": "The elastic constants, from strained cells in the ground state's own method, give the speeds and the Debye temperature. Cahill's model gives the conductivity of a glass, and Slack's formula a rough one for the crystal, with no scattering calculated and the anharmonicity guessed from Poisson's ratio. In our test on 51 measured crystals, with r²SCAN's elastic constants, Slack's was typically off by a factor of 2.6, either way. The ground state's own program gives the stresses. Our own scripts fit the elastic constants to them, and apply the published formulas."}, "structure": {"cell": {"a": 5.463}, "sites": [["Al", "4a", 0, 0, 0], ["P", "4c", 0.25, 0.25, 0.25]], "relaxed_in": "r²SCAN+D4", "starting_structure": "a measured one from the Crystallography Open Database"}, "values": {"longitudinal_sound_speed_of_a_polycrystal_in_km/s": 8.26, "shear_sound_speed_of_a_polycrystal_in_km/s": 4.68, "Debye_mean_of_the_sound_speeds_in_km/s": 5.16, "highest_sound_speed_in_any_direction_in_km/s": 8.78, "lowest_sound_speed_in_any_direction_in_km/s": 3.84, "acoustic_impedance_of_a_polycrystal_in_MRayl": 19.5, "Debye_temperature_from_the_elastic_constants_in_K": 562, "least_lattice_thermal_conductivity_at_300_K_by_Cahill's_model_in_W/(m_K)": 1.06, "lattice_thermal_conductivity_at_300_K_by_Slack's_formula_in_W/(m_K)": 38.1}, "notes_on_the_results": {"notes": ["Sound, from the elastic constants by the DFT code's r²SCAN+D4: in a polycrystal 8.26 km/s lengthwise and 4.68 in shear, from a bulk modulus of 92.2 GPa, a shear modulus of 51.7 GPa and a density of 2.36 g/cm³. Its acoustic impedance is 19.5 MRayl.", "The three waves' speeds in km/s are 7.66, 5.34 and 5.34 along a. Over all directions they range from 3.84 to 8.78.", "Debye temperature: 562 K, from a mean speed of 5.16 km/s, which is over the single crystal's directions and weights the slowest waves most.", "Cahill's model gives 1.06 W/(m K) at 300 K for the conductivity that its lattice would have as a glass, which is roughly the least that it could have.", "Slack's formula gives 38 W/(m K) at 300 K, for 2 atoms in the primitive cell and a Grüneisen parameter of 1.57, which is only guessed from Poisson's ratio, 0.26. No scattering of phonons was calculated.", "A scan of these strained cells with the program dftd4 found no sharp step in D4."]}, "run_times": {"this_calculation": ["r²SCAN+D4 relaxation in a fixed cell for the elastic constants, 3 runs (2 atoms, 432 k-points): from 2 s (1 step) to 6 s (3 steps) on 4 vCPUs (Intel Xeon), summing to 13 s.", "dftd4, D4 dispersion coefficients under strain (2 atoms): 1 s on 4 vCPUs (AMD EPYC).", "Together these used 56 vCPU-seconds."]}}